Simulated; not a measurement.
{"formula": "Sr3Pd4Al7", "space_group": "C2/m", "property": "optical response and colour of a metal", "method": {"name": "r²SCAN", "program": "dft", "known_error": "In our tests on 21 metals, its reflectance near 633 nm missed the measured one by 4 percentage points in the median, but by 19 to 28 in copper, TiN and AuAl₂, and in an earlier test by 38 in VN."}, "notes": ["The spectrum is that of independent particles, without local fields or spin–orbit coupling. The free electrons' damping isn't calculated, but taken as 0.1 eV. The transitions between bands are smeared by 0.1 eV, and their lifetimes, which would smooth peaks and dips, are left out.", "A reflectance is a flat surface's at normal incidence, and the colour is that of its mirror reflection in daylight. They and ε are means over polarisations. The film is free-standing and has that mean ε, and the sunlight is AM1.5G. The sphere is far smaller than the wavelength, and a value for a range is a mean over photon energy.", "The lowest plasmon is taken as the first energy at which ε₁ rises through zero with an ε₂ under 2, or under 5 if that zero is sharp. The strongest peak of energy loss can lie far higher. Over 8 eV ε₁ often grazes zero, so the plasmon can be many eV wide, and another zero could have counted. Its energy hasn't been tested against measurement."], "caution": "The crystal's structure or ground state is in some doubt; see the notes after the results.", "structure": {"cell": {"a": 16.463, "b": 4.346, "c": 10.522, "beta": 127.95}, "sites": [["Sr", "2a", 0, 0, 0], ["Sr", "4i", 0.2921, 0, 0.301], ["Pd", "4i", 0.1097, 0, 0.8224], ["Pd", "4i", 0.3188, 0, 0.62], ["Al", "2c", 0, 0, 0.5], ["Al", "4i", 0.1171, 0, 0.3989], ["Al", "4i", 0.3091, 0, 1.0036], ["Al", "4i", 0.504, 0, 0.7074]], "relaxed_in": "r²SCAN", "starting_structure": "a guess, made by putting other elements into a known structure and scaling its cell"}, "values": {"unscreened_plasma_energy_of_free_electrons_eV": 3.63, "least_unscreened_plasma_energy_over_polarisations_eV": 2.85, "polarisation_of_plasmon_and_onset": "in the direction in which the crystal conducts best", "lowest_plasmon_eV": 12.51, "interband_onset_eV": null, "reflectance_percent": {"450 nm": 44, "550 nm": 53, "633 nm": 56, "650 nm": 58}, "permittivity_at_633_nm": {"ε1": -5.5, "ε2": 11}, "interband_ε2": {"0.5 eV": 98, "0.75 eV": 52, "1 eV": 30, "1.25 eV": 23, "1.5 eV": 16, "2 eV": 11, "3 eV": 8.6, "5 eV": 4.7}, "plasmonic_quality_−ε1/ε2_at_633_nm": 0.5, "colour_CIELAB": {"L*": 78, "a*": 0, "b*": 8, "C*": 8}, "sunlight_absorbed_by_an_opaque_piece_percent": 37, "daylight_through_a_10_nm_film_percent": 38, "width_of_hyperbolic_range_eV": 0.0, "absorption_of_a_small_sphere_in_water_um2_per_um3": {"400 to 700 nm": 27, "700 to 1350 nm": 6.0}, "mean_interband_ε2_from_800_to_2500_nm": 39}, "ground_state": {"method": "r²SCAN", "program": "dft", "energy_above_hull_meV_per_atom": 78, "magnetic_order": "none"}, "notes_on_the_results": {"notes": ["The free electrons' plasma energy is 3.63 eV (4.3 along b, 3.6 nearly perpendicular to the bc plane and 2.8 at 9° from c). The plasmon is given for light polarised in the direction in which the crystal conducts best. With the transitions between bands, the lowest plasmon lies at 12.51 eV, where that polarisation's ε₁ rises through zero and ε₂, with the free electrons' part, is 0.83.", "For light polarised in the direction in which the crystal conducts best, the ε₂ of the transitions between bands is already over 1 at 0.3 eV, the lowest energy that is looked at, so no onset is given. A clear window, in which it stays under 1 just above the plasmon, is looked for only where the plasmon lies under 5 eV.", "At 633 nm, by axis, ε is −7.3 + 11i at 9° from a, −5.9 + 14i along b and −3.2 + 8.8i nearly perpendicular to the ab plane. Depending on the polarisation, the reflectance runs from 49 to 61%, a contrast of 12 points.", "The absorption of a small sphere of it in water has no strong, clear peak between 0.5 and 5 eV, but rises to 95 μm² per μm³ by 5 eV. The sphere's plasmon needs ε₁ near −3.5 and a small ε₂.", "From 2.50 eV to 3.43 eV, ε₁ is negative for one polarisation and positive for another, and that is the widest of several such stretches. But to count as hyperbolic it has to be larger in size than ε₂ in both, and no such range is 0.05 eV wide. Within that stretch it comes nearest at 2.76 eV, where ε is −3.1 + 9.3i along b and 1.5 + 9.7i at 60° from a.", "The remaining notes are on the crystal's structure and ground state.", "The crystal's relaxation moved far from the starting structure."]}, "run_times": {"this_property": ["r²SCAN single point with independent-particle optics (14 atoms, 216 k-points, 108-point k-mesh for the optics, 183 bands, k·p interpolation between the k-points): 56 s on 16 vCPUs (Intel Xeon)."]}}